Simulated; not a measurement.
{"molecule": "Zn(dmp)2", "what": "The cross section and rate for the ionisation of bis(3-dimethylaminopropyl)zinc by electrons, with its polarisability, in the gas", "formula": "C10H24N2Zn", "ligands": {"dmp": "3-dimethylaminopropyl"}, "about": "Each species is calculated as one molecule in vacuum, in its lowest form found. Molecules are chosen to fill series, and some have never been made.", "series": ["The ions of Zn(dmp)X, in the gas", "The ions of ZnX2, in the gas", "The ions of ZnMe₂₋ₙ(dmp)ₙ, in the gas", "The ions of ZnCl₂₋ₙ(dmp)ₙ, in the gas"], "method": {"structure": "The lowest form found of the neutral, a singlet, from starts that the learned potential OrbMol-v2 proposed. It was relaxed in ωB97X-D3(BJ), in PySCF.", "cross_section": "The binary-encounter-Bethe (BEB) model of Kim and Rudd (Phys. Rev. A 50, 3954), a formula with no fitted constant, on the binding and kinetic energies of Hartree–Fock orbitals from PySCF 2.15.1. Those are in def2-TZVP. The level with the largest share (99%) of the orbital that ωB97X-D3(BJ)'s ion lacks is moved to ωB97M-V's vertical ionisation energy, as is any that lies above that, and the others keep Hartree–Fock's energies, which are often too deep. The rates depend strongly on those levels, so they're rougher than the peak. It's the total over all the ions that a collision gives, but leaves out excitation followed by autoionisation. Orbitals of like energies are listed together. Atoms beyond Ne have that basis uncontracted, and SBKJC core potentials, after Huo and Kim (Chem. Phys. Lett. 319, 576). Ionisation from those cores is left out.", "on_G₀W₀'s_levels": "The same sum, on ωB97X-D3(BJ)'s orbitals in that basis, with their binding energies from PySCF's G₀W₀ (density-fitted, by analytic continuation), and with no level moved. Each estimates a band of the photoelectron spectrum, without spin–orbit coupling, though beyond about 20 eV a real band often breaks up into satellites. Levels that DFT puts deeper than 40 eV only keep DFT's energies, and are marked so. A level's make-up is Löwdin's, in the free atoms' orbitals.", "dipole_and_polarisability": "ωB97M-V without its VV10 term, in PySCF, with all electrons in x2c-TZVPPall and diffuse functions. The polarisability is the electronic part alone, from the dipole in small static fields."}, "checks_against_measurements": ["On 13 measured peak cross sections of main-group molecules (etchants, CO2 and halides of Si, Ga, Ge and Sn), BEB on Hartree–Fock's levels is off by a mean of 1.54 Å² (20.6%), and it misses the limits that were set beforehand (20% in values, 50% in their differences, and 85% of those with the right sign). Its mean signed error is -9.8%, and its largest is 3.71 Å². Its differences between related molecules are 38% off, and 10 of the 11 that are clearly not zero have the right sign. On those 13, BEB on G₀W₀'s levels is off by 22.7%, and misses the limits too. On 7 more (alcohols, oxides of nitrogen and C2H2), which are too few to judge, the two are off by 12.5% and 20.6%, or 16.1% and 19.5% with a rough value for SiMe4.", "The rates, and the cross sections away from the peak, aren't checked.", "On 240 measured photoelectron bands up to 20 eV, of 50 small closed-shell molecules with no metal (matched in order), G₀W₀ is off by a mean of 0.24 eV (1.6%) and at most 1.0 eV, which passes the limit of 3% that was set beforehand. On 58 measured first bands of closed shells, many with heavy atoms, G₀W₀ is off by a mean of 0.15 eV (1.3%) and at most 0.5 eV, which passes the limit of 3% that was set beforehand. Radicals' aren't checked.", "On 16 measured polarisabilities (of hydrides, halides, three metallocenes and OsO4), ωB97M-V is off by a mean of 0.31 Å³ (3.6%), which passes the limit of 6% that was set beforehand, as do its trends. It had no case like this one, so this counts as unchecked."], "vertical_ionisation_energy_eV": {"ωB97M-V": 7.53, "PBE0-D3(BJ)": 7.18, "r²SCAN-D4": 7.05, "B2GP-PLYP-D3(BJ)": 7.35}, "Hartree–Fock_orbitals_[binding_eV,kinetic_eV,electrons]": [[8.3, 34.0, 2, "moved to the ionisation energy"], [8.8, 46.9, 2], [10.4, 48.2, 2], [11.4, 35.1, 2], [12.0, 31.1, 4], [12.4, 35.3, 4], [13.5, 36.4, 6], [13.7, 32.8, 2], [14.1, 31.1, 2], [14.4, 30.6, 2], [15.1, 29.3, 8], [15.7, 30.2, 4], [16.9, 35.0, 4], [17.8, 32.5, 2], [17.8, 43.0, 4], [18.1, 55.9, 2], [19.1, 218.8, 2], [19.4, 279.7, 8], [20.6, 47.2, 2], [20.8, 75.0, 2], [22.5, 39.2, 4], [24.8, 38.1, 4], [26.2, 36.7, 4], [27.9, 36.4, 4], [33.8, 46.0, 4], [103.9, 151.1, 6], [156.1, 79.2, 2], [305.4, 436.0, 20], [423.7, 601.9, 4]], "BEB_cross_section_Å²": {"8 eV": 0.114, "10 eV": 0.798, "12 eV": 1.75, "15 eV": 4.55, "20 eV": 11.3, "30 eV": 21.9, "50 eV": 31.1, "70 eV": 33.3, "100 eV": 32.8, "200 eV": 26.6, "500 eV": 16.0, "1000 eV": 9.83}, "its_peak": {"eV": 78, "Å²": 33.4}, "BEB_rate_coefficient_for_Maxwellian_electrons_m³_per_s": {"kT = 2 eV": {"value": 1.1e-15, "with_the_methods'_highest_and_lowest_ionisation_energies": [1.1e-15, 1.4e-15]}, "kT = 3 eV": {"value": 7.3e-15, "with_the_methods'_highest_and_lowest_ionisation_energies": [7.3e-15, 8.1e-15]}, "kT = 5 eV": {"value": 4.3e-14, "with_the_methods'_highest_and_lowest_ionisation_energies": [4.3e-14, 4.6e-14]}, "kT = 10 eV": {"value": 2.2e-13, "with_the_methods'_highest_and_lowest_ionisation_energies": [2.2e-13, 2.3e-13]}}, "on_G₀W₀'s_levels": {"G₀W₀_levels_[binding_eV,kinetic_eV,electrons,make-up]": [[7.6, 36.7, 2, "80% C 2p"], [7.9, 59.1, 2, "39% C 2p, 30% N 2p"], [9.1, 55.9, 2, "61% N 2p, 21% H 1s"], [10.5, 36.1, 2, "38% C 2p, 25% H 1s"], [11.2, 34.8, 4, "52% C 2p, 42% H 1s"], [11.4, 38.4, 4, "72% C 2p"], [12.5, 49.7, 2, "56% C 2p, 21% H 1s"], [12.6, 38.9, 6, "56% C 2p, 28% H 1s"], [13.3, 33.6, 4, "56% C 2p, 38% H 1s"], [13.8, 77.1, 2, "47% C 2p, 24% H 1s"], [13.9, 51.4, 2, "56% C 2p, 32% H 1s"], [14.1, 44.5, 2, "56% C 2p, 35% H 1s"], [14.2, 32.0, 2, "60% C 2p, 31% H 1s"], [14.2, 139.9, 4, "40% Zn 3d, 36% C 2p"], [14.4, 212.2, 2, "68% Zn 3d, 22% C 2p"], [14.4, 270.2, 4, "88% Zn 3d"], [14.8, 144.7, 2, "44% Zn 3d, 36% C 2p"], [14.8, 168.9, 2, "53% Zn 3d, 31% C 2p"], [15.6, 38.5, 2, "48% C 2p, 22% H 1s"], [15.7, 45.0, 2, "48% C 2p, 21% H 1s"], [16.3, 38.0, 2, "49% C 2p, 22% N 2p"], [16.5, 32.7, 6, "52% C 2p, 22% H 1s"], [18.3, 35.4, 2, "32% H 1s, 30% C 2p"], [18.4, 40.0, 2, "32% H 1s, 29% C 2p"], [19.9, 38.2, 4, "30% H 1s, 30% C 2s"], [21.7, 38.5, 4, "46% C 2s, 26% H 1s"], [23.1, 37.8, 4, "46% C 2s, 30% H 1s"], [24.1, 37.2, 4, "57% C 2s, 21% H 1s"], [28.8, 46.7, 4, "42% N 2s, 27% C 2s"], [88.3, 150.5, 6, "100% Zn 3p", "DFT's"], [135.5, 78.8, 2, "99% Zn 3s", "DFT's"], [279.5, 435.5, 20, "99% C 1s", "DFT's"], [392.7, 601.4, 4, "100% N 1s", "DFT's"]], "BEB_cross_section_Å²": {"8 eV": 0.0946, "10 eV": 0.97, "12 eV": 2.33, "15 eV": 6.03, "20 eV": 13.6, "30 eV": 25.0, "50 eV": 34.7, "70 eV": 37.1, "100 eV": 36.5, "200 eV": 29.7, "500 eV": 18.0, "1000 eV": 11.1}, "its_peak": {"eV": 78, "Å²": 37.2}, "BEB_rate_coefficient_for_Maxwellian_electrons_m³_per_s": {"kT = 2 eV": 1.4e-15, "kT = 3 eV": 9.1e-15, "kT = 5 eV": 5.2e-14, "kT = 10 eV": 2.6e-13}, "agreement": "Its first level, at 7.64 eV, is 1% above ωB97M-V's vertical ionisation energy. Its peak is 11% above that on Hartree–Fock's levels, and its rate at kT = 3 eV is 25% above theirs."}, "in_ωB97M-V": {"dipole_moment_D": 2.86, "mean_polarisability_Å³": 24.4}, "atoms_in_ωB97X-D3(BJ)_Å": "Zn 0.000 0.000 0.000; C 0.267 -0.358 1.956; C -0.924 -1.186 2.464; C -2.235 -0.774 1.788; N -2.133 -0.814 0.319; C -3.257 -0.148 -0.326; C -2.004 -2.181 -0.186; H 0.281 0.613 2.490; H 1.215 -0.855 2.222; H -0.748 -2.260 2.283; H -1.080 -1.100 3.556; H -2.464 0.269 2.061; H -3.085 -1.400 2.131; H -3.084 -0.100 -1.412; H -3.354 0.877 0.058; H -4.215 -0.676 -0.145; H -1.097 -2.652 0.216; H -1.913 -2.156 -1.281; H -2.879 -2.803 0.090; C 0.281 0.008 -1.987; C 0.497 1.461 -2.439; C -0.370 2.441 -1.642; N -0.177 2.290 -0.189; C 1.153 2.725 0.236; C -1.200 2.993 0.575; H -0.635 -0.384 -2.470; H 1.104 -0.629 -2.352; H 1.557 1.744 -2.325; H 0.270 1.623 -3.510; H -1.432 2.223 -1.845; H -0.184 3.491 -1.948; H 1.928 2.124 -0.259; H 1.254 2.576 1.321; H 1.328 3.794 0.001; H -1.137 4.092 0.444; H -2.198 2.668 0.250; H -1.087 2.760 1.644", "run_times": ["ωB97X-D3(BJ) relaxations of a neutral species, with its vibrations, and its single points in four functionals and with spin–orbit coupling, and its ions at that structure, its Hartree–Fock orbitals and its dipole in small fields, in PySCF (37 atoms): 2,418 s on 16 vCPUs (Intel Xeon).", "ωB97X-D3(BJ) single points of a neutral and its cation, with the neutral's Hartree–Fock orbitals and G0W0 levels, in PySCF (37 atoms): 851 s on 16 vCPUs (Intel Xeon)."]}